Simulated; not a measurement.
{"material": "Al2Ca", "structure_type": "C15", "space_group": "Fd-3m (227)", "method": "Plane-wave PAW DFT, on a perfect, fully ordered crystal. r²SCAN, PBEsol and RPBE each relaxed it at 0 K within its space group, and searched its primitive cell for a lower electronic or magnetic state. Each keeps its own lattice. The main method is r²SCAN, whose lattice and moments any further method takes, with no such search. Spin–orbit coupling is left out unless it's named. Each film or square line is a flawless single crystal at 295 K, with the bulk's bands, and with walls that are assumed to scatter every electron diffusely. Grain boundaries, liners, surface states and confinement are left out, so the narrowest widths only show that model's limit. It's solved in the relaxation-time approximation, in which each state takes the transport time of the nearest patch of the Fermi surface in the bulk's full Boltzmann solution for scattering by phonons. A mean is over 192 evenly spread orientations, as for long grains in series.", "lab_check": "This model passed its lab check on elemental metals' films. With diffuse faces the main method differed from 16 measured rises in resistivity of thin single-crystal films, of 6 elemental metals and nearly all from one laboratory, by 39% on average (12 too low), where our limit for passing is 50%, and gave about half of the one magnet's. It differed from 12 less certain values by a factor of 1.5 on average. An earlier study of this model missed a stricter limit on more films. Lines are unchecked. No compound has a firm check.", "conventional_cell_by_method": {"r²SCAN": {"a_A": 7.9829}, "PBEsol": {"a_A": 7.9408}, "RPBE": {"a_A": 8.092}}, "primitive_cell_in_r²SCAN": {"vectors_A": [[0.0, 3.9915, 3.9915], [3.9915, 0.0, 3.9915], [3.9915, 3.9915, 0.0]], "fractional_sites": [["Ca", 0.5, 0.5, 0.5], ["Ca", 0.75, 0.75, 0.75], ["Al", 0.125, 0.125, 0.125], ["Al", 0.625, 0.125, 0.125], ["Al", 0.125, 0.625, 0.125], ["Al", 0.125, 0.125, 0.625]]}, "largest_difference_from_a_fuller_solution_on_the_Cartesian_axes_at_5_to_20_nm_percent": {"r²SCAN": 1.0, "PBEsol": 1.0, "RPBE": 1.2}, "widths_nm": [2, 3, 4, 5, 7, 10, 15, 20, 30, 50], "mean_resistivity_uohm_cm": {"r²SCAN": {"bulk": 9.91, "film": [34.8, 27.3, 23.3, 20.7, 17.8, 15.4, 13.5, 12.6, 11.6, 10.9], "line": [66.2, 47.6, 38.2, 32.5, 26.0, 21.0, 17.1, 15.2, 13.3, 11.9]}, "PBEsol": {"bulk": 10.2, "film": [34.6, 27.2, 23.2, 20.8, 17.8, 15.5, 13.7, 12.8, 11.8, 11.1], "line": [65.0, 46.9, 37.7, 32.2, 25.8, 21.0, 17.2, 15.3, 13.5, 12.1]}, "RPBE": {"bulk": 10.7, "film": [35.8, 28.2, 24.1, 21.6, 18.6, 16.2, 14.3, 13.4, 12.4, 11.7], "line": [66.8, 48.2, 38.8, 33.2, 26.6, 21.7, 17.9, 16.0, 14.1, 12.7]}}, "least_and_most_of_the_orientations_tried_in_r²SCAN_uohm_cm": {"film": {"5 nm": [16.7, 25.5], "10 nm": [13.7, 17.5], "20 nm": [11.9, 13.4]}, "line": {"5 nm": [25.6, 39.8], "10 nm": [18.4, 24.3], "20 nm": [14.3, 16.6]}}, "by_top_face_in_r²SCAN_uohm_cm": {"(001), with the current along [110]": {"film": {"5 nm": 20.2, "10 nm": 15.6, "20 nm": 12.8}, "line": {"5 nm": 25.6, "10 nm": 18.5, "20 nm": 14.4}}, "(001), with the current at right angles to [110]": {"film": {"5 nm": 20.2, "10 nm": 15.6, "20 nm": 12.8}, "line": {"5 nm": 25.6, "10 nm": 18.5, "20 nm": 14.4}}, "(110), with the current along [1-10]": {"film": {"5 nm": 17.7, "10 nm": 14.1, "20 nm": 12.0}, "line": {"5 nm": 25.6, "10 nm": 18.5, "20 nm": 14.4}}, "(110), with the current at right angles to [1-10]": {"film": {"5 nm": 25.5, "10 nm": 17.5, "20 nm": 13.4}, "line": {"5 nm": 39.8, "10 nm": 24.3, "20 nm": 16.6}}, "(111), with the current along [10-1]": {"film": {"5 nm": 16.7, "10 nm": 13.7, "20 nm": 11.9}, "line": {"5 nm": 25.6, "10 nm": 18.4, "20 nm": 14.3}}, "(111), with the current at right angles to [10-1]": {"film": {"5 nm": 16.7, "10 nm": 13.7, "20 nm": 11.9}, "line": {"5 nm": 32.9, "10 nm": 21.0, "20 nm": 15.1}}}, "mean_resistivity_of_a_10_nm_line": {"range_across_methods_as_percent_of_their_mean": 3.5, "over_copper's_in_the_same_functional": {"r²SCAN": 2.59, "PBEsol": 2.61, "RPBE": 2.5}}, "mean_resistivity_of_a_5_nm_line": {"range_across_methods_as_percent_of_their_mean": 3.1, "over_copper's_in_the_same_functional": {"r²SCAN": 2.24, "PBEsol": 2.24, "RPBE": 2.15}}, "run_times": ["r²SCAN relaxation of the crystal, with a search for lower electronic states, in the DFT code (6 atoms): 35 s on 16 vCPUs (AMD EPYC).", "PBEsol relaxation of the crystal, with a search for lower electronic states, in the DFT code (6 atoms): 25 s on 32 vCPUs (AMD EPYC).", "RPBE relaxation of the crystal, with a search for lower electronic states, in the DFT code (6 atoms): 27 s on 32 vCPUs (AMD EPYC).", "r²SCAN phonons and phonon-limited resistivity, in the DFT code (6 atoms): 232 s on 32 vCPUs (AMD EPYC).", "PBEsol phonons and phonon-limited resistivity, in the DFT code (6 atoms): 176 s on 32 vCPUs (AMD EPYC).", "RPBE phonons and phonon-limited resistivity, in the DFT code (6 atoms): 156 s on 32 vCPUs (AMD EPYC)."]}